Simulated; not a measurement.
{"formula": "Ba2YNbO6", "space_group": "I4/m", "property": "lattice thermal conductivity", "of": {"temperature_K": 600}, "method": {"name": "the phonons' Boltzmann equation with three-phonon, four-phonon and isotope scattering, and wave-like tunnelling between branches, on forces from r²SCAN", "program": "The DFT code, phono3py 4.13 and FourPhonon 1.3, with our own scripts for the force constants", "known_error": "In our tests near 300 K, some in PBEsol, crystals that were too anharmonic for this method or had imaginary modes came out at 0.3 to 4 times the measured value."}, "notes": ["An element's sites are numbered in the order in which the structure lists them.", "Wavevectors q are in the reciprocal axes of the conventional cell.", "The remaining notes are on the crystal's structure and ground state.", "In a wide-gap oxide of Ti, V, Nb, Ta, Mo or W, the gap in r²SCAN is typically 0 to 15% below the measured edge of absorption, by our tests."], "caution": "Some of these results are doubtful; see the notes after them.", "values": {"conductivity_W_per_m_K": null}, "structure": {"cell": {"a": 5.964, "c": 8.486}, "sites": [["Ba", "4d", 0, 0.5, 0.25], ["Y", "2a", 0, 0, 0], ["Nb", "2b", 0, 0, 0.5], ["O", "4e", 0, 0, 0.2643], ["O", "8h", 0.2375, 0.2917, 0]], "relaxed_in": "r²SCAN", "starting_structure": "a guess, made by putting other elements into another crystal's structure, and relaxing or resizing it with learned potentials"}, "ground_state": {"method": "r²SCAN", "program": "dft", "energy_above_hull_meV_per_atom": 0, "magnetic_order": "none"}, "notes_on_the_results": {"notes": ["The conductivity isn't settled, since at 600 K the calculated widths of its phonons are on average 12.7% of their frequencies, and we trust this perturbation theory only up to 8%. Without four-phonon scattering, whose calculated rates are unsure once they are so high, the mean width would be 7.9%. The fitted force constants give no imaginary phonon.", "The solution itself came to 1.20 W/(m K), as a mean over directions. That and the figures below may be far off, and count as no values. In our tests, crystals that were too anharmonic mostly came out at 0.4 to 0.9 times their measured conductivities, but CuI at 4 times. The force constants were fitted to the forces in 128 randomly displaced supercells, with Born charges found by perturbation theory with r²SCAN.", "By direction, the solution came to 1.17 W/(m K) in the plane of a and b, and 1.26 along c.", "The heat capacity is 2.61 MJ/(m³ K). In displacements as large as classical thermal motion's, the cubic forces are 19% of the harmonic ones. The strongest bonds set that figure, which says little of a loosely held atom. Over all the modes, most of which carry little heat, the phonons' widths are on average 12.7% of their frequencies, and would be 7.9% without four-phonon scattering. Four-phonon collisions make 33% of the scattering of those that carry the heat.", "Half of the heat is carried by phonons below 142 cm⁻¹, and nine tenths below 324, in a spectrum that reaches 792 and whose widest gap runs from 427 to 495. Half is carried by free paths of over 0.60 nm, in modes that hold 11% of the heat capacity. Half is carried by phonons that are faster than 2.4 km/s, and half by those that live longer than 0.27 ps. These medians follow whichever modes still carry the heat, so more scattering can raise them.", "By frequency, in steps of 50 cm⁻¹ from zero, the shares of the heat are 13, 19, 22, 15, 15, 3, 5 and 3%, with 5% above 400. By branch, counted from the lowest at each wavevector, the first 6 carry 8, 13, 2, 2, 5 and 2%, and the other 24 together 68%.", "These are the 8 modes with the largest shares of the heat on this mesh of 810 wavevectors, each with its number of equivalent wavevectors, its frequency, speed and lifetime, and their joint share: branch 2 at q = (1/9, 0, 0), ×4, 24 cm⁻¹, 3.7 km/s, 4.0 ps, 2.2%; branch 5 at q = (1/9, 0, 0), ×4, 38 cm⁻¹, 6.0 km/s, 1.3 ps, 1.8%; branch 1 at q = (1/9, 0, 1/5), ×8, 33 cm⁻¹, 3.1 km/s, 1.7 ps, 1.4%; branch 2 at q = (1/9, 1/9, 0), ×4, 29 cm⁻¹, 3.1 km/s, 3.4 ps, 1.2%; branch 2 at q = (1/9, 0, 1/5), ×8, 34 cm⁻¹, 3.1 km/s, 0.78 ps, 0.6%; branch 2 at q = (1/9, 1/9, 1/5), ×8, 42 cm⁻¹, 2.9 km/s, 1.0 ps, 0.6%; branch 5 at q = (2/9, 0, 0), ×4, 72 cm⁻¹, 4.8 km/s, 0.86 ps, 0.6%; branch 3 at q = (0, 0, 1/5), ×2, 50 cm⁻¹, 5.7 km/s, 0.61 ps, 0.5%. The modes nearest Γ also stand for the longer waves that the mesh misses, so their shares, and those of the lowest frequencies, depend on the mesh. The four-phonon rates are sampled at random, so the lifetime and share of a mode that is scattered mostly that way can be far off.", "It would be 31% higher without four-phonon scattering, the same with one isotope of each element, and 2% lower by relaxation times, which treat every collision as resisting the flow. Tunnelling between modes gives 53% of it, or 0.63 W/(m K), which is left out of the shares of the heat above. Our own correction for the longest sound waves, which phono3py's mesh samples poorly, gives 2% of the conductivity. In grains of 100 nm, whose walls scatter every phonon, it is 1.20 W/(m K), or 100% as much. That includes 0.63 W/(m K) of tunnelling, which was calculated again with the walls' scattering added to the modes' widths. Of the heat in those grains, tunnelling aside, half is carried below 144 cm⁻¹ and nine tenths below 325, and the lowest three branches carry 23%. With tunnelling, the conductivity within such a grain is 1.16 W/(m K) along a, 1.16 along b and 1.26 along c. Tunnelling isn't calculated again for the mean values without four-phonon scattering and with one isotope of each element, but is held at 0.63 W/(m K).", "By the fitted force constants, the lowest optical mode at Γ is 18 cm⁻¹, with 98% of its kinetic energy on O (52% on O1 and 46% on O2); and the lowest mode of the waves that double the cell, at q = (1/2, 1/2, 0), is 59 cm⁻¹, with 61% of its kinetic energy on O (31% on O1 and 31% on O2) and 39% on Ba. Under 40 cm⁻¹ the fit can be off by tens of cm⁻¹, and can hide a weak instability. A mode can be low because its atoms are heavy, so these shares needn't show which atom is held most loosely.", "At 600 K its phonons are strongly damped. Heat then also shifts their frequencies, which is left out, and can change the value by a third or more.", "A separate calculation of its harmonic spectrum, by frozen waves, found no imaginary mode at its own wavevectors."]}, "run_times": {"this_property": ["Drawing of randomly displaced supercells: 1 s on 4 vCPUs (AMD EPYC).", "r²SCAN single point, 116 runs: from 6 s (30 atoms, 4 k-points) to 19 s (40 atoms, 2×2×2 k-mesh) on 4 vCPUs (AMD EPYC), summing to 23 min.", "r²SCAN single point, 16 runs (50 atoms): from 5 s (9 k-points) to 11 s (2×2×2 k-mesh) on 16 vCPUs (AMD EPYC), summing to 2.3 min.", "r²SCAN DFPT permittivity and Born charges with their ground state (10 atoms, 4×4×4 k-mesh, further k-points of its own for the field's response): 11 s on 16 vCPUs (AMD EPYC).", "phono3py and FourPhonon, phonon Boltzmann transport with three-phonon scattering and randomly sampled four-phonon processes, after a fit of force constants to given forces (10 atoms, 810 three-phonon q-points): 2.7 min on 16 vCPUs (Intel Xeon).", "Together these used 2.9 vCPU-hours."]}}